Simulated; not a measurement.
{"formula": "Rb2ThF6", "space_group": "P-62m", "property": "large polarons", "method": {"name": "r²SCAN, by Fröhlich's model and Feynman's solution of it, from the band masses, the Born charges and the vibrations at Γ", "program": "dft", "known_error": "In our tests on six simple semiconductors and halides, the electrons' coupling lay within 20% of the value that follows from measurements in five (listed by Devreese, arXiv:cond-mat/0004497) and was half of it in CuCl (whose measured phonon we took from memory), and holes, edges of d or f bands and compounds of Pb, Bi or Po weren't tested."}, "notes": ["Spin–orbit coupling is left out. Where an edge is made of the levels of Th, other than s levels, it can change that carrier's mass severalfold, and the other values change with the mass.", "Masses are in electron masses, at the polar phonons' energy from each band edge, and α is the Fröhlich coupling. The model leaves out short-range forces, which can trap a carrier whatever its α.", "Here k is in the reciprocal vectors of the cell that is given.", "The remaining notes are on the crystal's structure and ground state.", "The gap of a halide in r²SCAN is typically 25 to 35% too narrow, by our tests."], "structure": {"cell": {"a": 6.854, "c": 3.837}, "sites": [["Rb", "2c", "1/3", "2/3", 0], ["Th", "1b", 0, 0, 0.5], ["F", "3f", 0.2201, 0, 0], ["F", "3g", 0.6657, 0, 0.5]], "relaxed_in": "r²SCAN", "starting_structure": "a measured one from the Crystallography Open Database"}, "values": {"electron_frohlich_coupling": 7.29, "electron_polaron_binding_meV": null, "electron_polaron_mass_m_e": null, "hole_frohlich_coupling": 15.9, "hole_polaron_binding_meV": null, "hole_polaron_mass_m_e": null, "mean_longitudinal_polar_phonon_meV": 42}, "ground_state": {"method": "r²SCAN", "program": "dft", "energy_above_hull_meV_per_atom": 0, "magnetic_order": "none"}, "notes_on_the_results": {"notes": ["ε∞ is 2.29 and ε₀ is 7.77, and 1/ε∞ − 1/ε₀, as a mean over directions, is 0.302. The longitudinal polar modes that screen most lie between 24 and 53 meV.", "Electrons, at Γ: the conductivity mass is 1.7, and α uses ⟨√m⟩² = 1.8. Summed over the polar modes, α is 7.29, and with a mean phonon of 42 meV the length √(ħ/2mω) is 7.2 Å. The polaron is bound by 360 meV, and its mass is 43. The polaron's binding and mass count as no value, since so strongly coupled a carrier may well trap itself and hop, which a large polaron's model doesn't describe.", "Holes, at a point near k = (0.5, 0, 0.36): the conductivity mass is 6.4, and α uses ⟨√m⟩² = 8.6. Summed over the polar modes, α is 15.94, and with a mean phonon of 42 meV the length √(ħ/2mω) is 3.2 Å. The polaron is bound by 1250 meV, and its mass is 35000. With the band's anisotropy, the coupling is taken to add to the polaron's mass as α = 23.49 would in a round band. By direction and band, the masses run from about 2.9 to 29 or more, so one mass stands for them only roughly. The polaron's binding and mass count as no value, since so strongly coupled a carrier may well trap itself and hop, which a large polaron's model doesn't describe. Another valley at Γ, 0.08 eV further from the gap, is left out."]}, "run_times": {"this_property": ["r²SCAN DFPT Γ-point phonons, permittivity and Born charges with their ground state (9 atoms, 96 k-points, further k-points of its own for the field's response): 19 s on 16 vCPUs (AMD EPYC).", "r²SCAN single point with band energies, 6 runs (9 atoms, 96 k-points): from 7 s (bands at 1 k-point) to 18 s (bands at 106 k-points) on 4 vCPUs (AMD EPYC), summing to 63 s.", "Together these used 9.3 vCPU-minutes."]}}